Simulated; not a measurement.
{"formula": "Na3H5Se4O16", "space_group": "P-1", "property": "electric field gradients and quadrupole couplings", "method": {"name": "r²SCAN", "program": "dft", "known_error": "In our tests on 74 crystals, 83 quadrupole couplings of various elements lay typically 10% from the measured ones, and within 25% four times in five, though small ones can be far off."}, "notes": ["The gradients are for atoms at rest. Vzz is the tensor's principal value of largest size. A coupling is the size of eQVzz/h, for the isotope's tabulated quadrupole moment Q (Stone, IAEA, INDC(NDS)-0833, 2021). A site's number counts its element's sites in the structure's order.", "Our tests had no ²H. Where water or a CH₃, NH₃ or NH₄ group turns, a measured coupling is an average, and can be far smaller.", "The remaining notes are on the crystal's structure and ground state.", "The gap in r²SCAN is typically 20 to 30% too narrow, by our tests."], "caution": "Some of these results are doubtful; see the notes after them.", "values": {"sites": {"Na1": {"Vzz_1e21_V_per_m2": 0.9, "asymmetry": 0.31, "Vzz_axis": "at 81° to its shortest bond (to O)", "isotope": "23Na", "quadrupole_coupling_size_MHz": 2.27, "highest_NQR_line_MHz": 1.15}, "Na2": {"Vzz_1e21_V_per_m2": 0.43, "asymmetry": 0.19, "Vzz_axis": "at 80° to its shortest bond (to O)", "isotope": "23Na", "quadrupole_coupling_size_MHz": 1.07, "highest_NQR_line_MHz": 0.54}, "H1": {"Vzz_1e21_V_per_m2": -0.49, "asymmetry": 0.83, "isotope": "2H", "quadrupole_coupling_size_MHz": 0.034, "highest_NQR_line_MHz": 0.033}, "H2": {"Vzz_1e21_V_per_m2": 2.46, "asymmetry": 0.21, "isotope": "2H", "quadrupole_coupling_size_MHz": 0.17, "highest_NQR_line_MHz": 0.137}, "H3": {"Vzz_1e21_V_per_m2": 2.8, "asymmetry": 0.17, "isotope": "2H", "quadrupole_coupling_size_MHz": 0.194, "highest_NQR_line_MHz": 0.154}, "Se1": {"Vzz_1e21_V_per_m2": 7.63, "asymmetry": 0.19}, "Se2": {"Vzz_1e21_V_per_m2": -7.67, "asymmetry": 0.39}, "O1": {"Vzz_1e21_V_per_m2": 17.6, "asymmetry": 0.11, "isotope": "17O", "quadrupole_coupling_size_MHz": 10.9, "highest_NQR_line_MHz": 3.27}, "O2": {"Vzz_1e21_V_per_m2": 18.2, "asymmetry": 0.05, "isotope": "17O", "quadrupole_coupling_size_MHz": 11.2, "highest_NQR_line_MHz": 3.37}, "O3": {"Vzz_1e21_V_per_m2": 17.8, "asymmetry": 0.04, "isotope": "17O", "quadrupole_coupling_size_MHz": 11.0, "highest_NQR_line_MHz": 3.31}, "O4": {"Vzz_1e21_V_per_m2": 17.7, "asymmetry": 0.14, "isotope": "17O", "quadrupole_coupling_size_MHz": 11.0, "highest_NQR_line_MHz": 3.28}, "O5": {"Vzz_1e21_V_per_m2": 16.0, "asymmetry": 0.94, "isotope": "17O", "quadrupole_coupling_size_MHz": 9.91, "highest_NQR_line_MHz": 2.65}, "O6": {"Vzz_1e21_V_per_m2": 18.3, "asymmetry": 0.07, "isotope": "17O", "quadrupole_coupling_size_MHz": 11.3, "highest_NQR_line_MHz": 3.39}, "O7": {"Vzz_1e21_V_per_m2": 16.9, "asymmetry": 0.47, "isotope": "17O", "quadrupole_coupling_size_MHz": 10.5, "highest_NQR_line_MHz": 3.02}, "O8": {"Vzz_1e21_V_per_m2": -15.4, "asymmetry": 0.98, "isotope": "17O", "quadrupole_coupling_size_MHz": 9.53, "highest_NQR_line_MHz": 2.53}}}, "structure": {"cell": {"a": 5.839, "b": 7.257, "c": 8.929, "alpha": 105.02, "beta": 91.78, "gamma": 105.64}, "sites": [["Na", "1a", 0, 0, 0], ["Na", "2i", 0.1947, 0.3717, 0.4194], ["H", "1d", 0.5, 0, 0], ["H", "2i", 0.1469, 0.3878, 0.884], ["H", "2i", 0.4075, 0.1245, 0.6387], ["Se", "2i", 0.2073, 0.8581, 0.3418], ["Se", "2i", 0.3318, 0.6735, 0.8251], ["O", "2i", 0.0298, 0.8309, 0.188], ["O", "2i", 0.108, 0.7593, 0.8018], ["O", "2i", 0.1187, 0.6772, 0.4208], ["O", "2i", 0.2583, 0.0791, 0.4644], ["O", "2i", 0.2614, 0.5206, 0.9439], ["O", "2i", 0.4231, 0.5595, 0.6686], ["O", "2i", 0.4388, 0.1431, 0.0674], ["O", "2i", 0.4745, 0.8473, 0.2687]], "relaxed_in": "r²SCAN", "starting_structure": "a measured one from the Crystallography Open Database"}, "ground_state": {"method": "r²SCAN", "program": "dft", "energy_above_hull_meV_per_atom": 1, "magnetic_order": "none"}, "notes_on_the_results": {"notes": ["Where the asymmetry is near 1, Vzz's sign and axis say little."]}, "run_times": {"this_property": ["r²SCAN single point with electric field gradients (28 atoms, 120 k-points): 17 s on 16 vCPUs (AMD EPYC)."]}}